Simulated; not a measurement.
{"formula": "Zr3PdN", "space_group": "Cmcm", "property": "orbital make-up of the electronic states", "method": {"name": "r²SCAN, with Löwdin's projections of the states", "program": "our DFT code", "known_error": "In our tests on 61 crystals, our DFT code and VASP agreed within 0.05 eV on a centre and 1 point on a share nine times in ten, but another choice of orbitals often changes a share by 10 to 60% of itself, and typically moves a centre by 0.1 eV, or by 0.3 for an early metal's d and 0.7 for a metal's p."}, "notes": ["Our DFT code projects the states on free atoms' orbitals, made orthogonal by Löwdin's method, and our own script averages over energy, so counts and shares are approximate.", "A shell's centre is the mean energy of the middle 80% of its filled states, over all its element's atoms, and its marks are the means around their 10% and 90% points. Its count includes its share of the bonds, so a formally empty shell has one too.", "What a shell has below the lowest energy that is counted, as in the 2s bands of N, O and F, is left out, so its count can be short.", "Energies are from the Fermi level, and states are counted down to −12 eV. A shell may have gaps between its marks, so its centre is a mean and needn't be a level. Weight in a distant band can pull a mark far out, and the centre too.", "Densities of states are of both spins, and are converged to about 5%, except beside narrow peaks and in dips. Those at the Fermi level are averaged over about 0.1 eV, so beside a steep edge they take in its tail.", "The rest of the states lies in shells that aren't named, such as most elements' outer s, or in no orbital, as between the atoms. Most metals' empty p shells aren't projected on, so their neighbours' counts and shares take in part of that weight."], "values": {"filled_shells": {"Zr 4d": {"electrons_per_atom": 2.8, "centre_eV": -2.2, "lower_mark_eV": -5.2, "upper_mark_eV": -0.4}, "Pd 4d": {"electrons_per_atom": 9.1, "centre_eV": -3.82, "lower_mark_eV": -4.4, "upper_mark_eV": -2.8}, "N 2p": {"electrons_per_atom": 4.1, "centre_eV": -4.83, "lower_mark_eV": -5.7, "upper_mark_eV": -3.1}}, "states_at_the_fermi_level_per_eV_per_atom": 0.51, "mean_states_per_eV_per_atom_in_ranges_from_the_fermi_level": {"−1.5 to 0 eV": 0.74, "−0.3 to 0 eV": 0.56, "0 to 0.3 eV": 0.49, "0 to 1.5 eV": 0.65}, "shares_at_the_fermi_level_percent": {"Zr 4d": 77, "Pd 4d": 8, "N 2p": 2, "the rest": 12}, "states_at_the_fermi_level_per_eV_per_atom_of_its_element": {"Zr 4d": 0.66, "Pd 4d": 0.2, "N 2p": 0.06}}, "structure": {"cell": {"a": 3.336, "b": 11.466, "c": 8.952}, "sites": [["Zr", "4c", 0, 0.0548, 0.25], ["Zr", "8f", 0, 0.373, 0.0556], ["Pd", "4c", 0, 0.7509, 0.25], ["N", "4a", 0, 0, 0]], "relaxed_in": "r²SCAN", "starting_structure": "a calculated one from the Alexandria database"}, "ground_state": {"method": "r²SCAN", "program": "our DFT code", "energy_above_hull_meV_per_atom": 0, "magnetic_order": "none"}, "notes_on_the_results": {"notes": ["Within 1.5 eV of the Fermi level the density of states, per eV and atom and averaged over about 0.1 eV, is highest (1.00) at −0.90 eV. It stays above half of that from −1.73 to +0.08 eV, which reaches beyond those 1.5 eV. Within 1.5 eV of the Fermi level it is lowest (0.49) at +0.15 eV."]}, "run_times": {"this_property": ["Our DFT code, r²SCAN single point with density of states (10 atoms, 484 k-points, 3,200-point k-mesh for the density of states): 40 s on 16 vCPUs (AMD EPYC)."]}}